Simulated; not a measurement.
{"formula": "Sr2ScPt4Si3", "space_group": "P-4m2", "property": "plasma frequency and Fermi velocity", "method": {"name": "r²SCAN", "program": "The DFT code and BoltzTraP2 26.3.1", "known_error": "In our tests on 28 metals, its plasma frequencies missed the measured ones by 13% in the median and were mostly too high, most of all in the magnets Fe and FeSn, at 1.7 and 2.6 times the measured."}, "notes": ["BoltzTraP2 interpolated the bands from 276 irreducible k-points. The sums over the Fermi surface are at 300 K, without spin–orbit coupling. The plasma frequency is Drude's, unscreened. All electrons are taken to have one mean free path λ, which isn't calculated. Correlations that make electrons heavier are left out."], "structure": {"cell": {"a": 4.294, "c": 10.447}, "sites": [["Sr", "2g", 0, 0.5, 0.2596], ["Sc", "1a", 0, 0, 0], ["Pt", "1c", 0.5, 0.5, 0.5], ["Pt", "1d", 0, 0, 0.5], ["Pt", "2g", 0, 0.5, 0.8526], ["Si", "1b", 0.5, 0.5, 0], ["Si", "2g", 0, 0.5, 0.6198]], "relaxed_in": "r²SCAN", "starting_structure": "a calculated one from the Alexandria database"}, "values": {"plasma_frequency_eV": 3.68, "rms_fermi_velocity_1e5_m_per_s": 5.04, "resistivity_times_mean_free_path_1e-16_ohm_m2": 18.9, "lowest_plasma_frequency_eV": 2.39, "highest_plasma_frequency_eV": 4.18, "resistivity_times_mean_free_path_along_best_axis_1e-16_ohm_m2": 14.8, "resistivity_times_mean_free_path_along_worst_axis_1e-16_ohm_m2": 43.1}, "ground_state": {"method": "r²SCAN", "program": "dft", "energy_above_hull_meV_per_atom": 117, "magnetic_order": "none"}, "notes_on_the_results": {"notes": ["The plasma frequency is 4.18 eV in the ab plane and 2.39 along c, with a root mean square of 3.68. On their own k-mesh, these sums have 0.39 states per eV and atom at the Fermi level.", "The resistivity times λ is 14.8 × 10⁻¹⁶ Ω m² in the ab plane and 43.1 along c, with a harmonic mean of 18.9."]}, "run_times": {"this_property": ["r²SCAN single point with band energies (10 atoms, 256 k-points, bands at 50 k-points): 52 s on 4 vCPUs (Intel Xeon).", "r²SCAN single point with band energies, 4 runs (10 atoms, 256 k-points): from 8 s (bands at 115 k-points) to 40 s (bands at 320 k-points) on 16 vCPUs, summing to 1.8 min.", "BoltzTraP2, band interpolation and Boltzmann transport, 3 runs (10 atoms, 7 bands): from 3 s (115 irreducible k-points) to 4 s (276 irreducible k-points) on 4 vCPUs (Intel Xeon), summing to 11 s.", "Together these used 33 vCPU-minutes."]}}